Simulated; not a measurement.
{"formula": "Sc8Al", "space_group": "I4/mmm", "property": "electric field gradients and quadrupole couplings", "method": {"name": "r²SCAN", "program": "dft", "known_error": "In our tests on 74 crystals, none a known magnet or with a U, 83 quadrupole couplings lay typically 10% from the measured ones, but small ones can be far off, and in four salts with nearly degenerate d orbitals Fe's Mössbauer splittings were mostly 1.6 to 3 times too large."}, "notes": ["The gradients are for atoms at rest. Vzz is the tensor's principal value of largest size. A coupling is the size of eQVzz/h, for the isotope's tabulated quadrupole moment Q (Stone, IAEA, INDC(NDS)-0833, 2021). A site's number counts its element's sites in the structure's order.", "The gradients are those of the magnetic state, whose order, uneven filling of the orbitals or slight distortion can give a site a gradient or an asymmetry that the structure's symmetry forbids. Where it makes a site's atoms differ, the largest is given. An NQR line leaves out the hyperfine field of that order, which would split it.", "The remaining notes are on the crystal's structure and ground state.", "r²SCAN can give a metal moments that are too large, or that the real one lacks, and can choose the wrong order."], "caution": "Some of these results are doubtful; see the notes after them.", "values": {"sites": {"Sc1": {"Vzz_1e21_V_per_m2": -0.51, "asymmetry": 0.14, "isotope": "45Sc", "quadrupole_coupling_size_MHz": 2.71, "highest_NQR_line_MHz": 0.58}, "Sc2": {"Vzz_1e21_V_per_m2": -0.49, "asymmetry": 0.18, "isotope": "45Sc", "quadrupole_coupling_size_MHz": 2.61, "highest_NQR_line_MHz": 0.557}, "Al": {"Vzz_1e21_V_per_m2": -0.93, "asymmetry": 0.0, "Vzz_axis": "along c", "isotope": "27Al", "quadrupole_coupling_size_MHz": 3.29, "highest_NQR_line_MHz": 0.987}}}, "structure": {"cell": {"a": 9.778, "c": 4.48}, "sites": [["Sc", "8h", 0.3423, 0.3423, 0], ["Sc", "8i", 0.3267, 0, 0], ["Al", "2a", 0, 0, 0]], "relaxed_in": "r²SCAN", "starting_structure": "a calculated one from the Alexandria database"}, "ground_state": {"method": "r²SCAN", "program": "dft", "energy_above_hull_meV_per_atom": 79, "magnetic_order": "antiferromagnetic", "kind_of_order_is_decided_in_this_method": false}, "notes_on_the_results": {"notes": ["By Löwdin's projections, Al's p orbital along the axis of Vzz holds 1.03 electrons, and the two across it 0.99 each on average. These counts move charge from anions to cations, so they compare only between sites with like neighbours, and to about 0.03 electron. In our tests an imbalance of under 0.2 electron followed the gradient poorly.", "At Sc1 and Sc2, a coarser mesh of k-points may change the gradient by up to a quarter, or by 0.04 × 10²¹ V/m² where it is small.", "The remaining notes are on the crystal's structure and ground state.", "The magnetic order is undecided, since the lowest states are too close to rank with confidence."]}, "run_times": {"this_property": ["r²SCAN single point with electric field gradients, 2 runs (18 atoms, spin-polarised): 30 s (275 k-points) and 54 s (448 k-points) on 16 vCPUs (AMD EPYC).", "r²SCAN single point (18 atoms, 320 k-points, spin-polarised): 54 s on 16 vCPUs (AMD EPYC).", "Together these used 37 vCPU-minutes."]}}